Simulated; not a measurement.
{"material": "amorphous SiO₂/largely crystalline HfO₂ with an oxide layer of 75% Ce and 25% Al", "family": "dipole layers between amorphous silica and largely crystalline hafnia", "design": {"dopant": "Al", "codopant": "Ce", "share": 75}, "added_cations_1e14_per_cm2": {"Al": 1.81, "Ce": 5.44}, "method": "Learned potentials made this structure. NEP89 quenched the two films, and PET-MAD relaxed them, and then, with every mass set to 25 u, melted the middle of the stack at 5000 K, held it at 3200 K for 4.5 ps, cooled it to 1400 K in 9 ps and then to 100 K, and relaxed it. r²SCAN at 500 eV (PAW, Γ point, dipole correction) then relaxed it for up to 12 steps, towards 0.12 eV/Å. Atoms tagged 0 stayed where the potentials put them, and those tagged 2 moved as one body. The undoped stacks' and crystalline oxides' values were calculated beforehand in the DFT code, with the same PAW files. A threshold shift is the vacuum step of a blank, which is the same stack with a layer of HfO₂, less this stack's.", "check_against_measurements": "This method missed its check: for six elements, differences between mean shifts were 0.32 V off, where 0.25 was allowed and predicting no change gives 0.44. That supports a large change's direction, and not its size. The other quantities are unchecked. Measured with Al alone, in other stacks: +40 mV for each 10¹⁴/cm² (Suarez-Segovia et al., IEEE Electron Device Letters), and +0.12 V for 0.56 nm of its oxide (Zheng et al., IEEE Transactions on Electron Devices, 2022). No measured shift was compared for Ce.", "limits": "There is no silicon channel, gate metal or fixed charge, and the layer was put at the interface by hand. The potentials have no explicit long-range electrostatics. PET-MAD's energies favour large dipoles more than r²SCAN's do, so it probably exaggerates differences between layers. The slab's free faces can set its gap. The melt's height is fixed by an assumed volume for each oxide, which the added thickness mostly repeats.", "note": "This is one small glass. Its step scatters from glass to glass by 0.6 to 1.2 V, depending on the layer, so only the mean of many is a prediction. A state's shares are as the DFT code divides it among the atoms, and another division would give other shares.", "zero_of_the_shifts": "The blank only adds HfO₂ to HfO₂, which should shift nothing, yet its vacuum step lies 0.26 ± 0.05 V from that of the stack with no layer, for an unknown cause. So the zero of these shifts is unsure by about that much, and those from the blank were mostly more negative than the measured ones.", "threshold_shift_of_all_cells_V": {"mean": -0.369, "standard_error": 0.062, "cells": 121, "mean_from_the_stack_with_no_layer": -0.102}, "r2SCAN": {"vacuum_step_hafnia_less_silica_eV": -0.702, "slab_gap_eV": 0.822, "highest_filled_state_shares": {"Si": 0.0, "O": 0.95, "Hf": 0.05, "Ce": 0.0, "Al": 0.0}, "lowest_empty_state_shares": {"Si": 0.0, "O": 0.03, "Hf": 0.0, "Ce": 0.97, "Al": 0.0}, "threshold_shift_V": -0.925, "largest_force_left_eV_per_angstrom": 0.123, "dopants": {"Al": {"effective_coordination_number": 3.99, "oxygen_bond_angstrom": 1.793, "share_of_its_oxygens_on_Si": 0.62, "share_of_its_oxygens_on_Hf": 0.25}, "Ce": {"effective_coordination_number": 4.93, "oxygen_bond_angstrom": 2.218, "share_of_its_oxygens_on_Si": 0.37, "share_of_its_oxygens_on_Hf": 0.7}}, "Si_O_Si_bridges": 39, "oxygens_on_one_Si": 18, "O_O_bonds": 0}, "structure_from_the_learned_potentials": {"cell_angstrom": [10.5, 10.5, 29.0], "elements": "Si Si O O Si O O Si O Si Si Si O O O O Si Si O O O O Si O O O O O Si O Si O O O O O Si O Si O Si O O O O O O O O O Si O Si Si Si Si O Si O O O O O Si Si O O O O O O Si O O O O O O Hf O O O O O Hf O O Hf O Hf O O Hf O O O Hf Hf O Hf Hf O O Hf O O O O Hf Hf O Hf Hf Hf O O O O Hf O O O O O O O Hf O Hf Hf O O Hf O O O O Hf Hf Hf O Hf O O O O O O Ce Ce Al Ce Ce O O O O Ce O O O O Ce Al O O O", "tags": "10011110111001011101001010100101101010011100011111101000111000010011101011221221211222222111112112122221121222212121111222111111212221212121112211111111111111111111111", "positions_angstrom": [[9.717, 6.224, 14.054], [10.06, 7.42, 6.23], [2.42, 7.739, 7.368], [3.627, 8.002, 9.66], [1.213, 8.292, 15.102], [0.316, 3.247, 9.359], [6.299, 5.274, 10.389], [6.4, 3.985, 6.776], [6.668, 2.346, 12.939], [4.105, 2.226, 16.181], [0.625, 8.879, 11.284], [7.18, 6.887, 5.923], [9.618, 8.591, 7.281], [4.176, 3.657, 15.342], [2.889, 2.609, 8.292], [10.174, 7.67, 10.948], [9.551, 2.572, 10.218], [7.602, 4.791, 9.583], [6.654, 5.325, 5.833], [2.714, 5.928, 11.167], [2.307, 5.9, 5.572], [6.117, 7.909, 5.193], [3.311, 2.496, 10.872], [0.992, 3.598, 6.766], [4.074, 3.656, 9.965], [8.722, 7.001, 5.364], [9.51, 5.779, 12.517], [6.251, 1.048, 8.34], [8.091, 9.01, 7.646], [9.509, 4.953, 15.061], [3.432, 8.661, 8.218], [2.392, 1.239, 10.344], [1.981, 0.99, 13.419], [0.709, 1.144, 8.214], [8.286, 3.554, 10.396], [4.889, 4.062, 7.346], [8.921, 6.678, 11.241], [2.571, 5.163, 8.047], [4.986, 8.916, 5.818], [2.209, 8.48, 11.742], [1.69, 0.302, 9.187], [0.816, 9.684, 9.906], [0.806, 8.001, 5.326], [0.138, 6.085, 6.99], [6.625, 2.439, 6.195], [6.409, 9.385, 15.762], [8.834, 1.37, 9.343], [10.05, 9.171, 17.777], [9.988, 2.039, 11.702], [8.762, 5.933, 9.791], [3.36, 7.408, 11.134], [2.778, 10.134, 8.211], [3.086, 4.843, 12.341], [1.266, 2.675, 8.101], [3.678, 4.028, 8.412], [6.469, 0.862, 6.715], [2.56, 5.359, 13.767], [5.957, 1.195, 12.09], [4.696, 4.635, 12.49], [7.447, 4.266, 7.975], [7.717, 10.283, 6.659], [4.834, 8.659, 7.424], [3.55, 8.438, 5.131], [7.437, 0.578, 9.406], [1.484, 5.181, 6.821], [7.299, 7.582, 7.409], [2.453, 3.395, 11.913], [7.798, 9.516, 9.138], [0.027, 9.777, 12.457], [5.354, 0.035, 5.79], [4.699, 7.41, 12.007], [2.321, 7.546, 5.753], [0.054, 8.485, 20.112], [4.937, 4.316, 19.748], [3.655, 4.524, 23.818], [6.1, 8.018, 23.865], [7.776, 0.986, 20.199], [6.42, 6.266, 22.053], [7.537, 1.018, 22.333], [1.627, 4.638, 16.442], [3.699, 6.263, 21.857], [4.936, 1.092, 19.944], [0.106, 6.244, 18.738], [8.954, 9.766, 21.856], [7.538, 4.517, 22.339], [8.908, 8.018, 23.814], [3.654, 1.019, 23.808], [2.289, 8.015, 22.335], [6.096, 1.013, 23.858], [1.2, 8.018, 18.595], [7.75, 7.468, 17.157], [0.323, 9.642, 15.139], [9.106, 9.736, 19.652], [8.584, 7.264, 14.695], [8.902, 1.02, 23.81], [4.798, 9.684, 18.177], [5.884, 8.166, 17.409], [10.202, 6.266, 23.442], [10.074, 3.648, 18.327], [2.289, 4.517, 22.339], [4.954, 9.764, 23.437], [6.419, 2.768, 22.051], [1.174, 9.766, 22.055], [7.319, 5.948, 15.684], [4.436, 1.626, 11.695], [6.099, 4.513, 23.869], [7.895, 2.375, 17.903], [8.948, 2.771, 21.857], [4.951, 6.264, 23.445], [2.286, 1.018, 22.338], [3.698, 2.774, 21.859], [1.334, 4.684, 18.414], [7.54, 8.015, 22.339], [3.69, 2.756, 19.705], [1.17, 6.265, 22.048], [5.402, 1.467, 15.464], [10.305, 1.887, 16.138], [7.587, 9.834, 18.091], [8.947, 2.598, 19.682], [8.906, 4.524, 23.815], [3.702, 9.764, 21.853], [1.169, 2.766, 22.048], [2.456, 1.066, 20.289], [10.216, 1.035, 19.157], [7.937, 4.374, 20.199], [2.395, 4.522, 20.2], [5.794, 3.743, 14.037], [5.626, 7.04, 19.047], [10.201, 9.765, 23.444], [4.098, 6.063, 19.793], [0.85, 8.014, 23.865], [0.845, 1.018, 23.867], [4.951, 2.766, 23.444], [2.058, 9.933, 18.252], [0.849, 4.514, 23.865], [2.865, 6.184, 18.177], [3.658, 8.017, 23.807], [1.152, 1.173, 17.544], [10.2, 2.767, 23.442], [3.519, 9.976, 19.73], [7.837, 8.127, 20.197], [8.996, 3.477, 16.509], [6.425, 9.765, 22.045], [8.948, 6.268, 21.857], [2.786, 8.039, 20.088], [7.519, 7.247, 11.744], [2.758, 8.503, 14.613], [5.673, 10.478, 13.159], [8.747, 9.219, 16.109], [3.311, 10.099, 13.315], [6.08, 6.206, 11.956], [6.266, 0.994, 18.292], [10.262, 1.037, 13.581], [4.584, 2.47, 17.726], [8.109, 5.106, 17.401], [0.575, 7.119, 14.162], [7.178, 3.802, 15.495], [3.044, 5.868, 15.744], [6.795, 0.67, 10.866], [5.394, 6.609, 16.166], [6.568, 5.578, 13.721], [1.416, 7.585, 16.535], [8.385, 6.26, 19.29], [6.482, 0.278, 14.714], [8.247, 0.438, 14.622], [2.071, 2.722, 18.372], [2.761, 1.347, 16.156]]}, "structure_after_r2SCAN": {"cell_angstrom": [10.5, 10.5, 29.0], "elements": "Si Si O O Si O O Si O Si Si Si O O O O Si Si O O O O Si O O O O O Si O Si O O O O O Si O Si O Si O O O O O O O O O Si O Si Si Si Si O Si O O O O O Si Si O O O O O O Si O O O O O O Hf O O O O O Hf O O Hf O Hf O O Hf O O O Hf Hf O Hf Hf O O Hf O O O O Hf Hf O Hf Hf Hf O O O O Hf O O O O O O O Hf O Hf Hf O O Hf O O O O Hf Hf Hf O Hf O O O O O O Ce Ce Al Ce Ce O O O O Ce O O O O Ce Al O O O", "tags": "10011110111001011101001010100101101010011100011111101000111000010011101011221221211222222111112112122221121222212121111222111111212221212121112211111111111111111111111", "positions_angstrom": [[9.736, 6.328, 14.01], [10.06, 7.42, 6.23], [2.42, 7.739, 7.368], [3.704, 8.0, 9.638], [1.173, 8.524, 14.97], [0.334, 3.245, 9.365], [6.314, 5.32, 10.39], [6.4, 3.985, 6.776], [6.621, 2.39, 12.888], [4.11, 2.484, 16.162], [0.679, 8.954, 11.279], [7.18, 6.887, 5.923], [9.618, 8.591, 7.281], [4.165, 3.919, 15.336], [2.889, 2.609, 8.292], [9.992, 7.951, 11.114], [9.55, 2.618, 10.23], [7.622, 4.867, 9.567], [6.654, 5.325, 5.833], [2.747, 5.873, 11.039], [2.307, 5.9, 5.572], [6.117, 7.909, 5.193], [3.274, 2.532, 10.801], [0.992, 3.598, 6.766], [4.113, 3.662, 9.939], [8.722, 7.001, 5.364], [9.476, 5.883, 12.473], [6.251, 1.048, 8.34], [8.091, 9.01, 7.646], [9.664, 5.01, 14.943], [3.432, 8.661, 8.218], [2.37, 1.198, 10.367], [2.003, 1.311, 13.634], [0.709, 1.144, 8.214], [8.34, 3.66, 10.385], [4.889, 4.062, 7.346], [8.854, 6.806, 11.246], [2.571, 5.163, 8.047], [4.986, 8.916, 5.818], [2.201, 8.378, 11.639], [1.675, 0.286, 9.166], [0.812, 9.637, 9.833], [0.806, 8.001, 5.326], [0.138, 6.085, 6.99], [6.625, 2.439, 6.195], [6.366, 9.637, 15.733], [8.805, 1.407, 9.393], [10.039, 9.388, 17.693], [9.961, 2.1, 11.722], [8.744, 6.064, 9.784], [3.38, 7.353, 11.074], [2.778, 10.134, 8.211], [3.033, 4.838, 12.284], [1.266, 2.675, 8.101], [3.678, 4.028, 8.412], [6.469, 0.862, 6.715], [2.463, 5.45, 13.646], [5.895, 1.231, 12.066], [4.615, 4.544, 12.499], [7.447, 4.266, 7.975], [7.717, 10.283, 6.659], [4.834, 8.659, 7.424], [3.55, 8.438, 5.131], [7.423, 0.583, 9.42], [1.484, 5.181, 6.821], [7.299, 7.582, 7.409], [2.366, 3.414, 11.802], [7.812, 9.53, 9.137], [0.592, 10.062, 12.433], [5.354, 0.035, 5.79], [4.665, 7.372, 12.004], [2.321, 7.546, 5.753], [0.052, 8.728, 20.022], [4.934, 4.633, 19.664], [3.666, 4.827, 23.746], [6.111, 8.321, 23.793], [7.784, 1.279, 20.125], [6.431, 6.569, 21.981], [7.548, 1.321, 22.261], [1.625, 4.857, 16.366], [3.71, 6.566, 21.785], [4.94, 1.376, 19.907], [0.11, 6.519, 18.604], [8.965, 10.069, 21.784], [7.549, 4.82, 22.267], [8.919, 8.321, 23.742], [3.665, 1.322, 23.736], [2.3, 8.318, 22.263], [6.106, 1.317, 23.786], [1.213, 8.288, 18.501], [7.633, 7.702, 17.091], [0.201, 9.82, 15.025], [9.129, 10.025, 19.593], [8.581, 7.329, 14.68], [8.913, 1.323, 23.738], [4.788, 9.98, 18.117], [5.789, 8.408, 17.348], [10.213, 6.569, 23.37], [10.117, 3.891, 18.253], [2.3, 4.82, 22.267], [4.964, 10.067, 23.365], [6.43, 3.071, 21.979], [1.185, 10.07, 21.983], [7.208, 6.141, 15.632], [4.386, 1.657, 11.622], [6.11, 4.816, 23.797], [7.91, 2.659, 17.853], [8.958, 3.074, 21.785], [4.962, 6.568, 23.373], [2.296, 1.321, 22.265], [3.709, 3.077, 21.786], [1.359, 4.965, 18.345], [7.551, 8.319, 22.266], [3.724, 3.056, 19.651], [1.181, 6.568, 21.976], [5.396, 1.772, 15.357], [10.313, 2.065, 16.043], [7.622, 10.101, 18.027], [8.959, 2.889, 19.615], [8.917, 4.827, 23.743], [3.713, 10.067, 21.78], [1.18, 3.07, 21.976], [2.45, 1.358, 20.206], [10.217, 1.299, 19.1], [7.969, 4.679, 20.111], [2.395, 4.836, 20.133], [5.781, 3.807, 14.024], [5.584, 7.359, 19.014], [10.212, 10.068, 23.372], [4.062, 6.363, 19.727], [0.861, 8.317, 23.793], [0.856, 1.321, 23.794], [4.962, 3.07, 23.372], [2.04, 10.213, 18.19], [0.86, 4.817, 23.793], [2.856, 6.463, 18.068], [3.669, 8.32, 23.735], [1.178, 1.465, 17.535], [10.211, 3.07, 23.37], [3.512, 10.271, 19.67], [7.832, 8.42, 20.112], [9.023, 3.73, 16.457], [6.436, 10.068, 21.973], [8.959, 6.571, 21.784], [2.777, 8.326, 20.0], [7.452, 7.364, 11.733], [2.662, 8.862, 14.396], [5.51, 10.574, 13.161], [8.681, 9.399, 16.077], [3.032, 10.328, 12.926], [6.082, 6.275, 11.937], [6.288, 1.25, 18.276], [10.278, 1.276, 13.696], [4.637, 2.735, 17.684], [8.177, 5.39, 17.277], [0.551, 7.309, 14.073], [7.205, 4.003, 15.436], [3.014, 6.06, 15.615], [6.739, 0.641, 10.869], [5.298, 6.85, 16.099], [6.481, 5.683, 13.673], [1.469, 7.869, 16.405], [8.429, 6.571, 19.233], [6.408, 0.485, 14.647], [8.198, 0.632, 14.534], [2.105, 3.024, 18.334], [2.769, 1.623, 16.19]]}, "run_times": ["melt and quench of 2 cells with the learned potential PET-MAD, 64 runs (167 atoms): 2,063 to 5,557 s each on 4 vCPUs (AMD EPYC, Intel Xeon).", "r²SCAN relaxation, 128 runs (167 atoms): 404 to 10,695 s each on 16 vCPUs (AMD EPYC, Intel Xeon).", "HSE06 single point, 3 runs (167 atoms): 471 to 1,102 s each on 16 vCPUs (AMD EPYC, Intel Xeon)."]}